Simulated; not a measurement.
{"formula": "Ac3Re2O10", "space_group": "C2/m", "property": "relaxed structure and formation energy", "method": {"name": "r²SCAN", "program": "our DFT code", "known_error": "On oxides and halides in our tests, it missed measured formation enthalpies by 0.07 eV per atom and volumes by 1% on average."}, "notes": ["A learned potential took the relaxation's first steps, and DFT finished it. No distortion of lower symmetry was looked for, except any that an order of spins or orbitals brings, so the crystal may be unstable against one.", "The values with spin–orbit coupling rest on a further run, with no atom moved and the spins started along c. All the others leave it out. In our tests on six compounds, our DFT code and VASP differed by 0.01 eV per atom on average in the coupling's effect on the formation energy.", "The hull is built from a list of measured and predicted phases of these elements, in the same method. Most of those were relaxed by a learned potential and then loosely by DFT, which in a few left the potential's cell as it was.", "In our tests the cohesive energies of 22 transition metals missed by 0.4 eV per atom on average, and a compound carries its elements' errors in proportion.", "A label such as Ac1 counts that element's sites, in the structure's order.", "The formation energy is relative to fcc Ac, hcp Re and O₂ molecules.", "Our list of phases has no other structure of this formula, so none was compared.", "Actinium has no stable isotope, so this crystal is radioactive.", "Its gap is called direct or indirect in the zone of the magnetic cell, which is twice as large as the crystal's primitive cell and folds its bands.", "r²SCAN can choose the wrong magnetic order, or give one to a crystal that really has none."], "caution": "Some of these results are doubtful; see the notes after them.", "structure": {"cell": {"a": 8.1, "b": 8.084, "c": 7.252, "beta": 116.04}, "sites": [["Ac", "2a", 0, 0, 0], ["Ac", "4h", 0, 0.2579, 0.5], ["Re", "4i", 0.3658, 0, 0.8266], ["O", "4i", 0.1014, 0, 0.7226], ["O", "4i", 0.3223, 0, 0.5314], ["O", "4i", 0.3604, 0, 0.0976], ["O", "8j", 0.1345, 0.2706, 0.2092]], "relaxed_in": "r²SCAN", "before_relaxation": {"source": "a guess, made by putting other elements into another crystal's structure, and relaxing or resizing it with learned potentials", "space_group": "C2/m", "cell": {"a": 8.015, "b": 7.992, "c": 7.255, "beta": 115.61}, "sites": [["Ac", "2a", 0, 0, 0], ["Ac", "4h", 0, 0.2559, 0.5], ["Re", "4i", 0.37, 0, 0.8292], ["O", "4i", 0.101, 0, 0.7244], ["O", "4i", 0.3281, 0, 0.5375], ["O", "4i", 0.3585, 0, 0.0968], ["O", "8j", 0.1404, 0.2648, 0.212]]}}, "values": {"formation_energy_eV_per_atom": -2.867, "energy_above_hull_meV_per_atom": 0, "cohesive_energy_eV_per_atom": 6.47, "band_gap_eV": 0.47, "gap_is_direct": false, "least_direct_gap_eV": 0.62, "density_g_per_cm3": 9.45, "volume_Å3_per_atom": 14.22, "magnetic_order": "antiferromagnetic", "kind_of_order_is_decided_in_this_method": true, "net_moment_μB_per_formula_unit": 0.0, "formation_energy_with_spin_orbit_eV_per_atom": -2.855, "band_gap_with_spin_orbit_eV": 0.43, "dimensions_of_bonding": 3, "is_polar": false, "nearest_neighbours_Å": {"Re–O": 1.87, "Ac–O": 2.48}, "neighbours": {"Ac1": "8 O (2 at 2.48, 4 at 2.61 and 2 at 2.68 Å) [AcO₈ cube; 2 more O at 3.58 Å]", "Ac2": "8 O at 2.50 to 2.79 Å [4 more O at 3.27 to 3.28 Å]", "Re": "6 O at 1.87 to 2.04 Å and 1 Re at 2.50 Å [ReO₆ octahedron, angles 82 to 103°]", "O1 and O4": "1 Re at 1.87 to 1.93 Å and 3 Ac at 2.48 to 2.79 Å", "O2": "1 Re at 2.01 Å and 2 Ac at 2.50 Å", "O3": "2 Re at 1.99 and 2.04 Å (77° apart) and 1 Ac at 2.68 Å"}, "shortest_distances_of_other_pairs_Å": {"Ac–Re": 3.55, "Ac–Ac": 3.91}, "lowest_mixture_of_other_formulas": [{"formula": "Ac3Re2O9", "space_group": "P-1", "share_of_atoms": 0.56, "formation_energy_eV_per_atom": -2.901, "structure_is_by_analogy": true}, {"formula": "Ac3ReO8", "space_group": "P2_1/c", "share_of_atoms": 0.28, "formation_energy_eV_per_atom": -3.088, "structure_is_by_analogy": true}, {"formula": "AcRe3O12", "space_group": "P6_3/m", "share_of_atoms": 0.16, "formation_energy_eV_per_atom": -2.179, "structure_is_by_analogy": true}], "energy_above_that_mixture_meV_per_atom": -29}, "notes_on_the_results": {"notes": ["Through its 8 O, Ac1 shares edges with 4 Ac and 2 Re, and corners with 4 Ac and 6 Re. Through its 8 O, Ac2 shares edges with 6 Ac and 4 Re, and corners with 2 Ac. Through its 6 O, Re shares edges with 5 Ac and 1 Re, and corners with 3 Ac.", "The relaxed crystal is itself among the listed phases, one built by analogy with a form of La₃Re₂O₁₀.", "In r²SCAN, a gap as narrow as this crystal's is often half the real one, or less."]}, "run_times": {"relaxation_and_ground_state": ["The learned potential PET-MAD, first guess at the structure, which DFT may not use (15 atoms): 13 s on 4 vCPUs (AMD EPYC).", "Our DFT code, r²SCAN single point, 2 runs (15 atoms): 24 s (100 k-points, light settings) and 57 s (45 k-points, spin-polarised) on 4 vCPUs (Intel Xeon).", "Our DFT code, r²SCAN single point, 18 runs (spin-polarised): from 15 s (15 atoms, 96 k-points, light settings) to 1.7 min (30 atoms, 96 k-points) on 16 vCPUs, summing to 13 min.", "Our DFT code, r²SCAN relaxation (15 atoms, 100 k-points, spin-polarised, 11 steps): 2.2 min on 16 vCPUs (Intel Xeon).", "Our DFT code, r²SCAN single point with band energies, 4 runs (30 atoms, spin-polarised): from 64 s (32 k-points, bands at 14 k-points) to 5.0 min (96 k-points, bands at 186 k-points) on 16 vCPUs (Intel Xeon), summing to 12 min.", "Our DFT code, r²SCAN+SOC single point with band energies (30 atoms, 32 k-points, bands at 14 k-points): 5.2 min on 16 vCPUs (AMD EPYC).", "Together these used 8.8 vCPU-hours."]}}